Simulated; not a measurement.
{"formula": "FeO(OH)", "space_group": "Pmn2_1", "property": "phonon spectrum", "method": {"name": "harmonic phonons by finite displacements in r²SCAN+U", "program": "The DFT code for the forces and phonopy 4.13 for the interpolation, with our own scripts for the force constants and sums", "known_error": "In our tests of r²SCAN on magnetic insulators, mostly with a U, the highest optical frequency at Γ, without any longitudinal shift, was typically 1% from the measured one and at worst 35% (17 crystals), and the entropy, which lacks the spins' part, up to 22% too low (4)."}, "notes": ["The force constants are from frozen waves at 12 distinct wavevectors, on a superlattice that is at least 8 Å across.", "The LO–TO splitting is from Born charges and ε∞ found by perturbation theory with PBEsol+U, on the crystal as relaxed in PBEsol+U, with a U of 3.5 eV on Fe, so the longitudinal modes and the highest frequency are less sure than the rest.", "The optical frequencies at Γ are without the shift of the longitudinal modes.", "On a superlattice under 10 Å across the displacements may be off by 5% or more, since it has few of the long waves on which they rest.", "The sums over the modes are given whether or not the crystal survives to each temperature, and leave out anharmonicity, thermal expansion and the spins' part.", "An instability between the calculated wavevectors could be missed, as could a weak one to a uniform strain.", "The Debye temperature is that of a Debye spectrum with the same mean frequency, and can lie far from the usual one, which rests on the sound waves.", "The dispersion's lines are in the reciprocal axes of the conventional cell, and run from Γ up to the wave that doubles the primitive cell. A point with * is interpolated, which is least sure for the lowest branches, and can make a real mode imaginary. At ζ = 0 the longitudinal modes have their shift for that direction. On a superlattice under 10 Å across, a low mode with * can be off by half or more, as one was in our test of HfVGe.", "Wavevectors q are in the reciprocal axes of the conventional cell.", "The remaining notes are on the crystal's structure and ground state.", "The measured crystal that matches it was made under high pressure, and may be only metastable at normal pressure.", "A real form can lie above another if it is made at high pressure or temperature. DFT can also misrank two forms, as r²SCAN puts rutile above anatase, and hcp Co above bcc.", "In our tests on oxides, the gap in r²SCAN with a U missed measured ones by 0.5 eV on average, and was about as often too wide as too narrow.", "r²SCAN+U can choose the wrong magnetic order, or give one to a crystal that really has none."], "structure": {"cell": {"a": 3.011, "b": 4.457, "c": 4.967}, "sites": [["Fe", "2a", 0, 0.2197, 0], ["O", "2a", 0, 0.0068, 0.3399], ["O", "2a", 0, 0.4955, 0.6447], ["H", "2a", 0, 0.3199, 0.5202]], "relaxed_in": "r²SCAN+U (U = 2.5 eV on Fe)", "starting_structure": "a measured one from the Crystallography Open Database"}, "values": {"has_imaginary_modes": false, "highest_frequency_cm-1": 3156, "optical_frequencies_at_gamma_cm-1": [154, 230, 263, 280, 287, 312, 321, 338, 377, 416, 436, 460, 487, 522, 666, 960, 996, 1166, 1201, 3049, 3057], "highest_longitudinal_frequency_at_gamma_cm-1": 3156, "frequencies_at_zone_boundary_cm-1": {"q = (0, 1/2, 0)": [115, 140, 162, 177, 218, 234, 278, 293, 311, 354, 360, 376, 410, 419, 502, 509, 560, 684, 964, 993, 1179, 1199, 3081, 3107], "q = (0, 0, 1/2)": [118, 118, 155, 155, 233, 233, 296, 296, 336, 336, 396, 396, 399, 399, 478, 478, 657, 657, 978, 978, 1184, 1184, 3066, 3066], "q = (0, 1/2, 1/2)": [134, 134, 144, 144, 275, 275, 296, 296, 323, 323, 390, 390, 393, 393, 497, 497, 622, 622, 978, 978, 1179, 1179, 3089, 3089], "q = (1/2, 1/2, 0)": [154, 154, 177, 177, 273, 273, 317, 317, 382, 382, 400, 400, 432, 432, 522, 522, 582, 582, 1047, 1047, 1166, 1166, 3050, 3050], "q = (1/2, 1/2, 1/2)": [165, 165, 209, 209, 286, 286, 312, 312, 338, 338, 408, 408, 441, 441, 479, 479, 610, 610, 1048, 1048, 1167, 1167, 3054, 3054], "q = (1/2, 0, 0)": [177, 177, 194, 194, 295, 295, 340, 340, 370, 370, 401, 401, 421, 421, 501, 501, 595, 595, 1044, 1044, 1168, 1168, 3047, 3047], "q = (1/2, 0, 1/2)": [179, 179, 188, 188, 288, 288, 328, 328, 359, 359, 415, 415, 435, 435, 498, 498, 592, 592, 1040, 1040, 1171, 1171, 3051, 3051]}, "dispersion_cm-1": {"(ζ, 0, 0)": {"ζ = 0": [0, 0, 0, 154, 230, 263, 287, 312, 321, 329, 338, 416, 436, 460, 487, 522, 548, 666, 960, 1015, 1166, 1201, 3049, 3057], "ζ = 1/8*": [57, 59, 112, 192, 228, 262, 290, 322, 322, 336, 343, 420, 441, 452, 480, 516, 561, 660, 971, 1024, 1165, 1197, 3049, 3056], "ζ = 1/4": [107, 113, 196, 233, 240, 270, 301, 316, 330, 362, 372, 409, 433, 460, 465, 513, 579, 642, 997, 1041, 1163, 1188, 3047, 3053], "ζ = 3/8*": [148, 156, 203, 222, 278, 294, 322, 331, 347, 386, 391, 396, 416, 440, 485, 511, 585, 617, 1024, 1050, 1164, 1177, 3046, 3050], "ζ = 1/2": [177, 177, 194, 194, 295, 295, 340, 340, 370, 370, 401, 401, 421, 421, 501, 501, 595, 595, 1044, 1044, 1168, 1168, 3047, 3047]}, "(0, ζ, 0)": {"ζ = 0": [0, 0, 0, 154, 230, 280, 284, 287, 312, 321, 377, 392, 416, 460, 479, 522, 527, 689, 960, 996, 1178, 1201, 3049, 3156], "ζ = 1/8*": [40, 49, 68, 154, 230, 279, 280, 284, 312, 326, 377, 389, 415, 450, 486, 515, 537, 688, 960, 996, 1178, 1201, 3052, 3151], "ζ = 1/4*": [75, 96, 128, 151, 228, 265, 279, 283, 312, 338, 377, 381, 413, 434, 497, 508, 549, 687, 962, 995, 1179, 1200, 3060, 3137], "ζ = 3/8*": [103, 137, 145, 170, 218, 246, 278, 288, 312, 349, 368, 376, 411, 423, 504, 505, 557, 685, 963, 994, 1179, 1199, 3072, 3119], "ζ = 1/2": [115, 140, 162, 177, 218, 234, 278, 293, 311, 354, 360, 376, 410, 419, 502, 509, 560, 684, 964, 993, 1179, 1199, 3081, 3107]}, "(0, 0, ζ)": {"ζ = 0": [0, 0, 0, 154, 230, 263, 280, 306, 312, 338, 377, 392, 416, 436, 464, 487, 629, 666, 960, 996, 1166, 1207, 3057, 3084], "ζ = 1/8*": [35, 43, 69, 152, 226, 263, 281, 309, 311, 339, 379, 392, 415, 433, 465, 487, 632, 666, 961, 995, 1167, 1205, 3058, 3082], "ζ = 1/4*": [67, 84, 132, 146, 214, 261, 285, 307, 317, 341, 383, 393, 410, 422, 469, 485, 639, 665, 965, 991, 1171, 1200, 3059, 3078], "ζ = 3/8*": [95, 122, 135, 172, 206, 253, 290, 302, 327, 341, 389, 394, 404, 409, 473, 482, 649, 662, 971, 985, 1177, 1192, 3062, 3072], "ζ = 1/2": [118, 118, 155, 155, 233, 233, 296, 296, 336, 336, 396, 396, 399, 399, 478, 478, 657, 657, 978, 978, 1184, 1184, 3066, 3066]}}, "density_of_states": {"bin_width_cm-1": 200, "percent_of_modes": [14, 32, 24, 5, 3, 14, 0, 0, 0, 0, 0, 0, 0, 0, 0, 8]}, "mean_frequency_cm-1": 702, "mean_frequency_by_element_cm-1": {"Fe": 247, "O": 444, "H": 1673}, "debye_temperature_of_the_mean_frequency_K": 1346, "widest_gap_cm-1": 1839, "branch_groups": [{"branches": 18, "range_cm-1": [0, 689], "kinetic_energy_percent": {"O": 65, "Fe": 33}}, {"branches": 2, "range_cm-1": [960, 1050], "kinetic_energy_percent": {"H": 95}}, {"branches": 2, "range_cm-1": [1163, 1207], "kinetic_energy_percent": {"H": 96}}, {"branches": 2, "range_cm-1": [3046, 3156], "kinetic_energy_percent": {"H": 94}}], "zero_point_energy_meV_per_atom": 130.5, "vibrational_free_energy_meV_per_atom": {"50 K": 130, "100 K": 130, "200 K": 125, "298 K": 114, "600 K": 53, "1000 K": -77}, "vibrational_entropy_J_per_K_mol_atoms": {"50 K": 0.3, "100 K": 2.1, "200 K": 7.7, "298 K": 13.0, "600 K": 25.5, "1000 K": 36.3}, "isochoric_heat_capacity_J_per_K_mol_atoms": {"50 K": 1.1, "100 K": 4.8, "200 K": 11.5, "298 K": 15.2, "600 K": 20.0, "1000 K": 22.1}, "isochoric_specific_heat_at_298_K_J_per_g_K": 0.683, "mean_on_site_force_constant_N_per_m": {"Fe": 248, "O": 275, "H": 220}, "rms_displacement_along_one_axis_at_298_K_Å": {"Fe": 0.064, "O": 0.072, "H": 0.128}, "rms_displacement_along_one_axis_at_0_K_Å": {"Fe": 0.039, "O": 0.054, "H": 0.118}, "rms_displacement_by_axis_at_298_K_Å": {"Fe": {"a": 0.061, "b": 0.067, "c": 0.063}, "O": {"a": 0.072, "b": 0.071, "c": 0.071}, "H": {"a": 0.145, "b": 0.116, "c": 0.12}}}, "measured": ["Measured on FeOOH (goethite, Pnma): heat capacity 74.32 J/(mol K).", "Measured on FeHO2 (Pnma): heat capacity 73.88 J/(mol K), or 18.47 J/(K·mol of atoms) (powder, 296 K, Debye-Einstein fit to the calorimetric data of Majzlan et al.).", "Measured on FeOOH (alpha, orthorhombic goethite, Pnma): highest zone-centre phonon 3082 cm⁻¹ (single crystal, 300 K, Raman).", "Measured on Fe2O3(H2O) (phase not stated): standard entropy 118.8 J/(mol K), or 14.85 J/(K·mol of atoms) (298 K).", "Measured on Fe2O3(H2O) (phase not stated): standard entropy 118.9 J/(mol K) (298 K).", "Measured on FeHO2 (Pnma): standard entropy 59.72 J/(mol K) (powder, 298.15 K, adiabatic and semi-adiabatic calorimetry)."], "ground_state": {"method": "r²SCAN+U", "program": "dft", "energy_above_hull_meV_per_atom": 6, "magnetic_order": "antiferromagnetic"}, "notes_on_the_results": {"notes": ["The zone's boundary is listed only where a wave doubles the cell. The softest mode there has 82% of its kinetic energy on Fe and 18% on O, and moves the atoms mostly along a. Fe moves furthest.", "The forces are those of its calculated antiferromagnetic order at 0 K.", "The remaining notes are on the crystal's structure and ground state.", "The crystal lies 6 meV per atom above another structure of this formula, a measured one (COD 2211652) in space group Pnma."]}, "run_times": {"this_property": ["r²SCAN+U single point (8 atoms, 384 k-points, spin-polarised): 26 s on 4 vCPUs (AMD EPYC).", "r²SCAN+U single point, 90 runs (spin-polarised): from 6 s (8 atoms, 384 k-points) to 76 s (32 atoms, 96 k-points) on 16 vCPUs, summing to 34 min.", "PBEsol+U single point, 2 runs (8 atoms, spin-polarised): 7 s (144 k-points) and 14 s (540 k-points) on 4 vCPUs (AMD EPYC).", "PBEsol+U relaxation (8 atoms, 144 k-points, spin-polarised, 7 steps): 16 s on 4 vCPUs (AMD EPYC).", "PBEsol+U single point with band energies (8 atoms, 540 k-points, bands at 252 k-points, spin-polarised): 8 s on 16 vCPUs (AMD EPYC).", "PBEsol+U single point with band energies (8 atoms, 540 k-points, bands at 62 k-points, spin-polarised): 19 s on 4 vCPUs (AMD EPYC).", "PBEsol+U DFPT permittivity and Born charges with their ground state (8 atoms, 224 k-points, further k-points of its own for the field's response, spin-polarised): 21 s on 16 vCPUs (AMD EPYC).", "phonopy, phonon spectrum and thermal properties from given force constants (8 atoms): 3 s on 4 vCPUs (AMD EPYC).", "phonopy, phonon density of states from given force constants (8 atoms): 2 s on 4 vCPUs (AMD EPYC).", "phonopy, phonon dispersion from given force constants (8 atoms): 2 s on 4 vCPUs (AMD EPYC).", "Together these used 9.3 vCPU-hours."]}}